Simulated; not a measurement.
{"formula": "CaIrSi3", "space_group": "I4mm", "property": "electric field gradients and quadrupole couplings", "method": {"name": "r²SCAN", "program": "dft", "known_error": "These runs use's own PAW data, which differ from the ground state's."}, "notes": ["The gradients are for atoms at rest. Vzz is the tensor's principal value of largest size. A coupling is the size of eQVzz/h, for the isotope's tabulated quadrupole moment Q (Stone, IAEA, INDC(NDS)-0833, 2021). A site's number counts its element's sites in the structure's order.", "Spin–orbit coupling is left out, which can move the gradients at and beside Ir. In our tests it moved some heavy elements' by next to nothing, and Bi's in Bi₂Se₃ by over half."], "caution": "Some of these results are doubtful; see the notes after them.", "values": {"sites": {"Ca": {"Vzz_1e21_V_per_m2": 1.16, "asymmetry": 0.0, "isotope": "43Ca", "quadrupole_coupling_size_MHz": 1.15, "highest_NQR_line_MHz": 0.245}, "Ir": {"Vzz_1e21_V_per_m2": -8.25, "asymmetry": 0.0, "Vzz_axis": "along c (towards a neighbouring Si)", "isotope": "191Ir", "quadrupole_coupling_size_MHz": 163, "highest_NQR_line_MHz": 81.4}, "Si1": {"Vzz_1e21_V_per_m2": -4.17, "asymmetry": 0.0}, "Si2": {"Vzz_1e21_V_per_m2": 6.17, "asymmetry": 0.1}}}, "structure": {"cell": {"a": 4.183, "c": 9.885}, "sites": [["Ca", "2a", 0, 0, 0], ["Ir", "2a", 0, 0, 0.3524], ["Si", "2a", 0, 0, 0.5901], ["Si", "4b", 0, 0.5, 0.2406]], "relaxed_in": "r²SCAN", "starting_structure": "a calculated one from the Materials Project"}, "ground_state": {"method": "r²SCAN", "program": "dft", "energy_above_hull_meV_per_atom": 0, "magnetic_order": "none"}, "notes_on_the_results": {"notes": ["By Löwdin's projections in the DFT code, Ir's d orbitals hold 8.17 electrons, and dxy + dx²−y² − (dxz + dyz)/2 − dz² is −0.03, with z along the axis of Vzz. These counts move charge from anions to cations, so they compare only between sites with like neighbours, and to about 0.03 electron. A positive imbalance makes Vzz more positive, but uneven p orbitals, which aren't counted, often outweigh it.", "The gradient at Ir is less sure than the known error says.", "At Ca, Si1 and Si2, a coarser mesh of k-points may change the gradient by up to a quarter, or by 0.04 × 10²¹ V/m² where it is small."]}, "run_times": {"this_property": ["r²SCAN single point with electric field gradients (5 atoms, 4,800 k-points): 42 s on 4 vCPUs (Intel Xeon).", "r²SCAN single point with electric field gradients on a coarser k-mesh as a check (5 atoms, 2,025 k-points): 16 s on 4 vCPUs (Intel Xeon).", "r²SCAN single point (5 atoms, 1,125 k-points): 11 s on 4 vCPUs (Intel Xeon).", "Together these used 4.6 vCPU-minutes."]}}